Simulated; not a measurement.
{"title": "GaCl leaving (*P)₂(*PCl)GaCl, on bare GaP(110) (after 1 Cl₂)", "sort": "desorption of a product", "process": "chemical etching, by neutral molecules or atoms in a vacuum, with no ions, light or solvent", "equation": "(*P)₂(*PCl)GaCl → the surface without it + GaCl(g)", "notation": "A star marks an atom that is bound to the rest of the solid, a dot a dangling bond, and (g) one molecule or atom in the gas.", "surface": "bare GaP(110). The surface had already been through *Ga + *P + Cl₂(g) → *Ga–Cl + *P–Cl. Each earlier step gave the lowest such product that a search found, whatever its barrier.", "series": [{"series": "A surface atom desorbs with its end groups (the earlier steps: 1 × Cl₂ on one cation; what leaves with it: Cl)", "what_changes": "the surface and its site", "here": "bare GaP(110); Ga"}, {"series": "A surface atom desorbs with its end groups (the surface: bare GaP(110); the earlier steps: 1 × X₂ on one Ga; what leaves with it: X; the atom: Ga)", "what_changes": "the halogen X", "here": "Cl"}], "method": {"slab": "The slab was cut from the bulk crystal, with 5 atomic layers and a bare, relaxed back. The lowest 2 are held. For this record DFT relaxed all but the 24 held atoms of the slab's 62 (Ga₃₀P₃₀Cl₂), in a periodic cell of 11.53 by 10.87 Å at 90° (1.25 nm²) that is 25 Å high.", "dft": "Plane-wave PAW DFT, with a cutoff of 510 eV (around which the plane waves fade out), a 2×2 mesh of k-points shifted from Γ by 0.5 and 0.5 of a step, Gaussian smearing of 0.01 eV and a dipole correction. Each gas is one molecule in a box, at the same cutoff. Structures were converged on r²SCAN+rVV10's own forces, to 0.03 eV/Å unless a doubt says otherwise, by our optimiser, in which a learned potential only chooses the next point. Each energy is then a single point with a search for lower electronic states, magnetic ones included. The values in HSE06-D3(BJ), rev-vdW-DF2 and RPBE are such single points on r²SCAN+rVV10's structures, and not those methods' own minima or saddles. RPBE has no dispersion term, so can put a state that dispersion binds, as it does a large adsorbed molecule, far too high.", "search": "Paths were searched with the potential PET-MAD (PET-MAD-S 1.6, learned from r²SCAN without spin), with D3(BJ) added. From 1 choice of reacting atoms it relaxed 95 poses with the bonds half made, tried to climb from 3 of them to saddles, and drove the bonds from 10 other starts, and found 9 paths, repeats included. 3 of the lowest paths were then tried in DFT. The record gives the lowest, preferring those without side reactions. Each saddle has a negative curvature in DFT, and was followed down on both sides. A lower path, or another reaction altogether, may exist. Beside those counts, a second search from 21 new starts, with another learned potential, offered DFT two further paths. The lowest product was also sought by a second search, from new starts.", "zero_point_terms": "They are harmonic, from the vibrations of 13 atoms at and around the reacting bonds, with all the others held."}, "known_errors": ["This sort of step hasn't been checked against measurements. Where 17 saddles from the same search were set against experiments, mostly for small molecules on silicon and metals, r²SCAN+rVV10's energy from the gas was off by 0.38 eV on average (70% of their mean size), and too low in 16.", "In a random 44 steps with a whole barrier, a harder search from another seed moved that by a mean 0.04 eV (3%), and lowered no highest saddle by over 0.05 eV, but in two it found only a barrier 0.3 or 0.5 eV (5 or 48%) higher. Of eight with a partial or stray path, it lowered one by 1.05 eV (75% of those barriers' mean). Of 11 with no barrier, it gave a saddle in one. ", "Energies are electronic ones, extrapolated to no smearing, with no zero-point, thermal or entropy terms and no spin–orbit coupling. They hold for this slab and coverage, and the slab's size wasn't varied for this case.", "A surface that earlier steps prepared may not be in its lowest form. "], "reacting_bonds": {"mechanism_searched": "The reacting Ga atom and its Cl are drawn away from every atom that holds them. They may rest on others before they desorb.", "site_and_mechanism": "directly", "bonds_to_break": ["Ga49–P43", "Ga49–P55", "Ga49–P59"]}, "outcome": "One saddle was found on the path. The step's largest rise is from the surface before the step to the products apart. The group first moves to another site (Ga49–Ga53 and Ga49–P60 formed), so the saddles are those of that move, and not of its leaving.", "values": [{"quantity": "barrier, for a move to another site", "definition": "The energy of the saddle less that of the surface before the step.", "eV": {"r²SCAN+rVV10": 3.05, "HSE06-D3(BJ)": 3.29, "rev-vdW-DF2": 2.57, "RPBE": 2.54}, "agreement": "The slab's 3 methods with dispersion span 0.72 eV, or 24% of r²SCAN+rVV10's value.", "zero_point_term_to_add_eV": {"r²SCAN+rVV10": -0.07}}, {"quantity": "reverse barrier, for a move to another site", "definition": "The energy of the saddle less that of the path's end.", "eV": {"r²SCAN+rVV10": 1.16, "HSE06-D3(BJ)": 1.3, "rev-vdW-DF2": 1.15, "RPBE": 1.28}, "agreement": "The slab's 3 methods with dispersion span 0.15 eV, or 13% of r²SCAN+rVV10's value.", "zero_point_term_to_add_eV": {"r²SCAN+rVV10": -0.03}}, {"quantity": "largest rise", "definition": "Each method's own largest rise from one state to a later one, between the reactants and the products, among the states that it calculated. In r²SCAN+rVV10 it's from the surface before the step to the products apart.", "eV": {"r²SCAN+rVV10": 3.19, "HSE06-D3(BJ)": 3.36, "rev-vdW-DF2": 2.57, "RPBE": 2.54}, "agreement": "The slab's 3 methods with dispersion span 0.79 eV, or 25% of r²SCAN+rVV10's value.", "zero_point_term_to_add_eV": {"r²SCAN+rVV10": -0.07}}, {"quantity": "reaction energy", "definition": "The energy of the products apart less that of the surface before the step. It's negative where the step releases energy. The surface after is the lowest of 2 relaxed forms.", "eV": {"r²SCAN+rVV10": 3.19, "HSE06-D3(BJ)": 3.36, "rev-vdW-DF2": 2.41, "RPBE": 1.81}, "agreement": "The slab's 3 methods with dispersion agree on the sign, and span 0.95 eV, or 30% of r²SCAN+rVV10's value. RPBE, without dispersion, has the same sign as r²SCAN+rVV10.", "zero_point_term_to_add_eV": {"r²SCAN+rVV10": -0.07}}, {"quantity": "reaction energy before anything leaves, for a move to another site", "definition": "The energy of the path's end less that of the surface before the step.", "eV": {"r²SCAN+rVV10": 1.89, "HSE06-D3(BJ)": 1.99, "rev-vdW-DF2": 1.42, "RPBE": 1.26}, "agreement": "The slab's 3 methods with dispersion agree on the sign, and span 0.57 eV, or 30% of r²SCAN+rVV10's value. RPBE, without dispersion, has the same sign as r²SCAN+rVV10.", "zero_point_term_to_add_eV": {"r²SCAN+rVV10": -0.04}}, {"quantity": "desorption energy of what leaves", "definition": "The energy of the products apart less that of the path's end. It includes the surface's relaxation afterwards, and no barrier to it was searched for.", "eV": {"r²SCAN+rVV10": 1.3, "HSE06-D3(BJ)": 1.38, "rev-vdW-DF2": 0.99, "RPBE": 0.55}, "agreement": "The slab's 3 methods with dispersion agree on the sign, and span 0.39 eV, or 30% of r²SCAN+rVV10's value. RPBE, without dispersion, has the same sign as r²SCAN+rVV10.", "zero_point_term_to_add_eV": {"r²SCAN+rVV10": -0.03}}], "notes": ["A separate search over sites and conformers found no product of this equation alone that lies more than 0.05 eV below this path's."], "states": {"about": "All of these are r²SCAN+rVV10's, unless a key names another method. An atom's number is its place in the cell, and a bonded neighbour is any atom within about 1.3 times the sum of the covalent radii, which at a saddle can be a mere contact. Energies count from the surface before the step, with any arriving gas far away. An imaginary wavenumber is from DFT's curvature along a direction that the optimiser's model gave, so its size is a lower limit. Atoms' moments are Hirshfeld's. A slab's gap and edges are those of the whole thin slab at its k-points, surface states and underside included, so they aren't the material's own. Those points omit Γ, so they can overstate even the slab's gap, and serve only to compare states. Where a molecule has no bound empty level, its LUMO is a state of its box. The dipole is the whole cell's, and is positive where its positive end is on top.", "in_order": [{"state": "the surface before the step", "is": "a minimum", "energy_eV": 0.0, "lengths_Å": {"Ga49–P43": 2.37, "Ga49–P55": 2.44, "Ga49–P59": 2.33}, "bonded_neighbours_Å": {"P43": "Ga28 2.34, Ga39 2.36, Ga37 2.36, Ga49 2.37", "Ga49": "Cl61 2.18, P59 2.33, P43 2.37, P55 2.44", "P55": "Cl62 2.06, Ga51 2.35, Ga40 2.37, Ga49 2.44", "P59": "Ga53 2.29, Ga49 2.33, Ga38 2.35"}, "bader_charges_e": {"P43": -0.91, "Ga49": 1.1, "P55": -0.07, "P59": -0.78}, "gap_eV": {"r²SCAN+rVV10": 1.84, "HSE06-D3(BJ)": 2.27}, "band_edges_from_the_vacuum_eV": {"r²SCAN+rVV10": {"highest_filled": -6.19, "lowest_empty": -4.35}, "HSE06-D3(BJ)": {"highest_filled": -6.44, "lowest_empty": -4.18}}, "dipole_e_Å": -0.25}, {"state": "the path's start", "is": "a minimum", "energy_eV": 0.0, "lengths_Å": {"Ga49–P43": 2.37, "Ga49–P55": 2.44, "Ga49–P59": 2.33}}, {"state": "the saddle", "is": "a saddle", "energy_eV": 3.05, "lengths_Å": {"Ga49–P43": 3.46, "Ga49–P55": 5.24, "Ga49–P59": 2.98}, "imaginary_wavenumber_per_cm": 171, "bonded_neighbours_Å": {"P43": "Ga37 2.34, Ga28 2.34, Ga39 2.39", "Ga49": "Cl61 2.16, P60 2.49, Ga53 2.78", "P55": "Cl62 2.12, Ga51 2.32, Ga40 2.37", "P59": "Ga53 2.32, Ga38 2.38"}, "bader_charges_e": {"P43": -0.78, "Ga49": 0.82, "P55": -0.01, "P59": -0.52}, "moments_muB": {"cell": 0.0, "P59": -0.37, "Ga49": 0.22, "P43": -0.11}, "gap_eV": {"r²SCAN+rVV10": 0.2, "HSE06-D3(BJ)": 0.51}, "dipole_e_Å": -0.16, "other_bonds_since_the_reactants": "Ga49–Ga53 and Ga49–P60 formed"}, {"state": "the path's end", "is": "a minimum", "energy_eV": 1.89, "lengths_Å": {"Ga49–P43": 4.46, "Ga49–P55": 6.75, "Ga49–P59": 3.81}, "bonded_neighbours_Å": {"P43": "P59 2.32, Ga28 2.35, Ga37 2.37, Ga39 2.54", "Ga49": "Cl61 2.15, Ga53 2.52, P60 2.56", "P55": "Cl62 2.12, Ga51 2.33, Ga40 2.38", "P59": "P43 2.32, Ga53 2.44, Ga38 2.44"}, "bader_charges_e": {"P43": -0.67, "Ga49": 0.76, "P55": -0.03, "P59": -0.44}, "gap_eV": {"r²SCAN+rVV10": 1.61, "HSE06-D3(BJ)": 2.07}, "dipole_e_Å": -0.26, "other_bonds_since_the_reactants": "P43–P59, Ga49–Ga53 and Ga49–P60 formed"}, {"state": "the surface after the step", "is": "a minimum", "bonded_neighbours_Å": {"P43": "P59 2.33, Ga28 2.35, Ga37 2.38, Ga39 2.56", "P55": "Cl62 2.12, Ga51 2.32, Ga40 2.38", "P59": "P43 2.33, Ga53 2.35, Ga38 2.49"}, "bader_charges_e": {"P43": -0.66, "P55": -0.03, "P59": -0.42}, "gap_eV": {"r²SCAN+rVV10": 1.68, "HSE06-D3(BJ)": 2.15}, "band_edges_from_the_vacuum_eV": {"r²SCAN+rVV10": {"highest_filled": -5.91, "lowest_empty": -4.23}, "HSE06-D3(BJ)": {"highest_filled": -6.16, "lowest_empty": -4.01}}, "dipole_e_Å": -0.05, "other_bonds_since_the_reactants": "P43–P59 formed"}, {"state": "the leaving gas", "is": "a molecule of GaCl", "bonded_neighbours_Å": {"Ga49": "Cl61 2.20"}, "bader_charges_e": {"Ga49": 0.65}, "homo_lumo_gap_eV": {"r²SCAN+rVV10": 4.64, "HSE06-D3(BJ)": 5.15}}]}, "structures": {"about": "Positions in Å of the reacting groups and the atoms that hold them, with the vacuum along +z. The minima and saddles are r²SCAN+rVV10's. The slab is periodic in its plane, so two bonded atoms may be printed a cell apart.", "the path's start": "Ga28 3.82 10.85 10.07; Ga37 1.94 8.13 12.06; Ga38 1.92 13.53 12.04; Ga39 5.73 8.14 12.07; Ga40 5.75 13.62 11.87; P43 3.84 9.54 12.01; Ga49 3.66 10.93 13.92; Ga51 7.86 11.19 13.49; Ga53 0.03 11.26 13.53; P55 5.75 12.19 13.76; P59 1.90 12.44 14.12; P60 1.91 6.93 14.10; Cl61 3.89 9.76 15.74; Cl62 5.88 13.55 15.31", "the saddle": "Ga28 3.83 10.84 10.10; Ga37 1.97 8.22 11.81; Ga38 2.00 13.44 12.02; Ga39 5.65 8.26 12.09; Ga40 5.82 13.54 12.00; P43 3.75 9.70 12.15; Ga49 1.71 9.21 14.90; Ga51 7.89 11.29 13.52; Ga53 0.12 11.05 13.56; P55 5.85 12.28 14.01; P59 2.25 11.93 13.84; P60 1.91 6.95 13.87; Cl61 3.10 9.35 16.54; Cl62 6.47 13.92 15.21", "the path's end": "Ga28 3.81 10.89 10.03; Ga37 1.85 8.15 11.85; Ga38 2.13 13.28 12.04; Ga39 5.63 8.36 12.21; Ga40 5.90 13.57 12.03; P43 3.54 9.80 12.10; Ga49 0.55 8.72 15.23; Ga51 8.11 11.32 13.56; Ga53 0.31 10.71 13.72; P55 6.10 12.38 14.07; P59 2.64 11.40 13.52; P60 1.84 6.93 13.92; Cl61 0.52 8.00 17.26; Cl62 6.76 14.05 15.20"}, "run_times": ["search for the lowest product with the learned potential PET-MAD and D3(BJ), 2 runs (62 atoms): 89 to 171 s each on 16 vCPUs (AMD EPYC).", "r²SCAN+rVV10 relaxation, with the learned potential PET-MAD choosing the steps, 7 runs (60 to 62 atoms): 46 to 221 s each on 16 vCPUs (AMD EPYC, Intel Xeon).", "r²SCAN+rVV10 single point, with a search for lower electronic states, 11 runs (60 to 62 atoms): 75 to 265 s each on 16 vCPUs (AMD EPYC, Intel Xeon).", "r²SCAN+rVV10 relaxation of a molecule in the DFT code, with the learned potential PET-MAD choosing the steps, 2 runs (2 atoms): 10 to 17 s each on 8 vCPUs (AMD EPYC).", "r²SCAN+rVV10 single point of a molecule in the DFT code, with a search for lower electronic states, 2 runs (2 atoms): 13 to 19 s each on 8 vCPUs (AMD EPYC).", "relaxations with the learned potential PET-MAD and D3(BJ) (62 atoms): 58 s on 8 vCPUs (Intel Xeon).", "search for the step's paths with the learned potential PET-MAD and D3(BJ) (62 atoms): 366 s on 16 vCPUs (Intel Xeon).", "starts for a second search with the learned potential PET-MAD and D3(BJ) (62 atoms): 65 s on 8 vCPUs (Intel Xeon).", "searches for saddles and their ends with a learned potential, and not DFT (62 atoms): 90 s on one shared H100.", "single points on a second search's paths with the learned potential PET-MAD and D3(BJ) (62 atoms): 35 s on 4 vCPUs (AMD EPYC).", "r²SCAN+rVV10 search for saddles and their ends in the DFT code, with the learned potential PET-MAD choosing the steps (62 atoms): 5,970 s on 16 vCPUs (Intel Xeon).", "first guesses at the step's saddles with the learned potential PET-MAD and D3(BJ) (62 atoms): 110 s on 16 vCPUs (AMD EPYC).", "relaxations with a learned potential, and not DFT (60 atoms): 8 s on one shared H100.", "checks of the proposed structures with the learned potential PET-MAD and D3(BJ) (62 atoms): 28 s on 8 vCPUs (Intel Xeon).", "rev-vdW-DF2 single point of a molecule in the DFT code, with a search for lower electronic states (2 atoms): 14 s on 8 vCPUs (AMD EPYC).", "RPBE single point of a molecule in the DFT code, with a search for lower electronic states (2 atoms): 9 s on 8 vCPUs (AMD EPYC).", "HSE06-D3(BJ) single point of a molecule in the DFT code, with a search for lower electronic states (2 atoms): 15 s on 8 vCPUs (AMD EPYC).", "rev-vdW-DF2 single point, with a search for lower electronic states (62 atoms): 78 s on 16 vCPUs (Intel Xeon).", "RPBE single point, with a search for lower electronic states (62 atoms): 73 s on 16 vCPUs (Intel Xeon).", "HSE06-D3(BJ) single point, with a search for lower electronic states (62 atoms): 18 s on one H100.", "rev-vdW-DF2 single points on 3 structures in the DFT code, with a search for lower electronic states (62 atoms): 317 s on 16 vCPUs (Intel Xeon).", "RPBE single points on 3 structures in the DFT code, with a search for lower electronic states (62 atoms): 263 s on 16 vCPUs (Intel Xeon).", "HSE06-D3(BJ) single points on 3 structures in the DFT code, with a search for lower electronic states (62 atoms): 55 s on one H100.", "r²SCAN+rVV10 force constants by finite differences in the DFT code, 4 runs (60 to 62 atoms): 536 to 3,749 s each on 16 vCPUs (AMD EPYC, Intel Xeon).", "r²SCAN+rVV10 force constants by finite differences in the DFT code (2 atoms): 30 s on 8 vCPUs (AMD EPYC)."]}